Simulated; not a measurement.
{"formula": "Cu8Si", "space_group": "I4/mmm", "property": "electric field gradients and quadrupole couplings", "method": {"name": "r²SCAN", "program": "dft", "known_error": "In our tests on 74 crystals, 83 quadrupole couplings of various elements lay typically 10% from the measured ones, and within 25% four times in five, though small ones can be far off."}, "notes": ["The gradients are for atoms at rest. Vzz is the tensor's principal value of largest size. A coupling is the size of eQVzz/h, for the isotope's tabulated quadrupole moment Q (Stone, IAEA, INDC(NDS)-0833, 2021). A site's number counts its element's sites in the structure's order."], "caution": "Some of these results are doubtful; see the notes after them.", "values": {"sites": {"Cu1": {"Vzz_1e21_V_per_m2": -1.57, "asymmetry": 0.11, "Vzz_axis": "at right angles to c", "isotope": "63Cu", "quadrupole_coupling_size_MHz": 8.37, "highest_NQR_line_MHz": 4.19}, "Cu2": {"Vzz_1e21_V_per_m2": 1.48, "asymmetry": 0.79, "Vzz_axis": "at right angles to c (along its bonds to Cu and Si)", "isotope": "63Cu", "quadrupole_coupling_size_MHz": 7.87, "highest_NQR_line_MHz": 4.33}, "Si": {"Vzz_1e21_V_per_m2": -0.07, "asymmetry": 0.0}}}, "structure": {"cell": {"a": 7.544, "c": 3.642}, "sites": [["Cu", "8h", 0.335, 0.335, 0], ["Cu", "8i", 0.3321, 0, 0], ["Si", "2a", 0, 0, 0]], "relaxed_in": "r²SCAN", "starting_structure": "a calculated one from the Alexandria database"}, "ground_state": {"method": "r²SCAN", "program": "dft", "energy_above_hull_meV_per_atom": 16, "magnetic_order": "none"}, "notes_on_the_results": {"notes": ["At Cu1, a coarser mesh of k-points changes the gradient by 7%.", "By Löwdin's projections, Cu1's d orbitals hold 9.77 electrons, and dxy + dx²−y² − (dxz + dyz)/2 − dz² is −0.03, with z along the axis of Vzz; Cu2's d orbitals hold 9.78 electrons, and dxy + dx²−y² − (dxz + dyz)/2 − dz² is +0.04, with z along the axis of Vzz. These counts move charge from anions to cations, so they compare only between sites with like neighbours, and to about 0.03 electron. A positive imbalance makes Vzz more positive, but uneven p orbitals, which aren't counted, often outweigh it.", "At Si, a coarser mesh of k-points may change the gradient by up to a quarter, or by 0.04 × 10²¹ V/m² where it is small."]}, "run_times": {"this_property": ["r²SCAN single point with electric field gradients (9 atoms, 3,993 k-points): 15 s on 16 vCPUs (AMD EPYC).", "r²SCAN single point with electric field gradients (9 atoms, 2,187 k-points): 32 s on 4 vCPUs (AMD EPYC).", "r²SCAN single point (9 atoms, 1,029 k-points): 69 s on 4 vCPUs (Intel Xeon).", "Together these used 11 vCPU-minutes."]}}